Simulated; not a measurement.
{"formula": "V2P", "space_group": "Pnma", "property": "thermal expansion", "method": {"name": "the quasi-harmonic approximation to first order (Grüneisen's relation), by finite displacements in r²SCAN", "program": "The DFT code for the forces and stresses, with our own scripts for the phonons and their sums", "known_error": "In our test of r²SCAN on 24 metals, mostly elements, the mean coefficient near 300 K was typically 10% from the measured one, and nine in ten were within 27%, while along an axis r²SCAN and PBEsol differed by up to 7 × 10⁻⁶/K in seven metals, and by 17 in a layered one."}, "notes": ["The phonons are frozen waves at one special wavevector, in a supercell of 48 atoms, with the crystal pulled and pushed by up to 0.8%.", "The modes and the stiffness are kept as at 0 K, so above 300 K a real crystal's coefficient usually rises further than these do.", "The full quasi-harmonic approximation, which lets the crystal soften as it swells and here, as a simplification, takes each frequency as a straight line in the strain, is no surer than the first order.", "In our test, a finer set of wavevectors typically moved the Grüneisen parameter of a group of modes by under 0.1, but by up to 0.4, and its mean frequency by up to 6%.", "The listed modes are at the volume of 0 K, and their Grüneisen parameters are for pressure from all sides. A single mode's is less sure than a group's, above all at a low frequency.", "In a metal the axes are much less sure than their mean.", "Left out are defects, melting and other changes of phase, and any anharmonicity beyond the modes' shift with strain.", "A mean coefficient is over the directions, and at one temperature unless a range is named. The bulk moduli are Reuss's bound. Those at 0 and 300 K are the static lattice's at those temperatures' volumes, so they have only the softening that comes from swelling. The modes are grouped by frequency, and their Grüneisen parameters are weighted by heat capacity. Those, the thermal pressures and any compliances are at the volume of 0 K with zero-point motion, and the mean coefficient is the thermal pressure over three times the modulus there.", "Wavevectors q are in the reciprocal axes of the conventional cell."], "caution": "Some of these results are doubtful; see the notes after them.", "structure": {"cell": {"a": 6.128, "b": 3.264, "c": 7.526}, "sites": [["V", "4c", 0.0425, 0.25, 0.168], ["V", "4c", 0.1393, 0.25, 0.5584], ["P", "4c", 0.251, 0.25, 0.8581]], "relaxed_in": "r²SCAN", "starting_structure": "a calculated one from the Materials Project"}, "values": {"mean_linear_expansion_at_300_K_1e-6_per_K": 8.1, "expansion_by_axis_at_300_K_1e-6_per_K": {"a": 13.3, "b": 7.6, "c": 3.3}, "thermal_pressure_by_axis_at_300_K_MPa_per_K": {"a": 6.2, "b": 5.0, "c": 4.2}, "compliances_at_0_K_per_TPa": {"S11": 4.41, "S22": 4.78, "S33": 3.22, "S12": -2.04, "S13": -0.88, "S23": -0.94}, "mean_linear_expansion_by_temperature_1e-6_per_K": {"100 K": 3.6, "200 K": 6.8, "300 K": 8.1, "400 K": 8.6, "500 K": 8.9, "700 K": 9.3, "1000 K": 9.5, "1300 K": null}, "mean_linear_expansion_from_300_to_1000_K_1e-6_per_K": 9.1, "fully_quasi_harmonic_expansion_at_300_K_1e-6_per_K": 8.4, "electrons_part_of_expansion_1e-6_per_K": 0.1, "mean_gruneisen_parameter_at_300_K": 1.79, "mean_frequency_by_third_of_the_modes_cm-1": {"lowest": 164, "middle": 254, "highest": 410}, "gruneisen_parameter_by_third_of_the_modes": {"lowest": 1.9, "middle": 1.9, "highest": 1.6}, "part_of_mean_expansion_by_third_of_the_modes_1e-6_per_K": {"lowest": 3.1, "middle": 2.8, "highest": 2.0}, "thermal_pressure_at_300_K_MPa_per_K": 5.2, "zero_point_swelling_percent_of_volume": 0.53, "volume_at_300_K_Å3_per_atom": 12.66, "density_at_300_K_g_per_cm3": 5.81, "static_bulk_modulus_GPa": 217, "bulk_modulus_at_0_K_GPa": 213, "bulk_modulus_at_300_K_GPa": 210, "heat_capacity_at_constant_pressure_at_300_K_J_per_K_mol_atoms": 22.1, "specific_heat_at_300_K_J_per_g_K": 0.499, "electrons_part_of_heat_capacity_J_per_K_mol_atoms": 0.5, "calculated_wavevectors": [{"at": "q = (1/2, 1/4, 1/2)", "modes_as_cm-1_and_gruneisen_parameter": [[135, 1.7], [135, 1.7], [137, 1.4], [137, 1.4], [161, 1.7], [161, 1.7], [167, 1.7], [167, 1.7], [190, 2.36], [190, 2.36], [192, 2.52], [192, 2.52], [211, 2.32], [211, 2.32], [216, 2.04], [216, 2.04], [245, 1.93], [245, 1.93], [271, 1.62], [271, 1.62], [286, 1.66], [286, 1.66], [293, 1.59], [293, 1.59], [327, 1.74], [327, 1.74], [351, 1.78], [351, 1.78], [416, 1.55], [416, 1.55], [419, 1.56], [419, 1.56], [469, 1.57], [469, 1.57], [475, 1.56], [475, 1.56]]}]}, "ground_state": {"method": "r²SCAN", "program": "dft", "energy_above_hull_meV_per_atom": 0, "magnetic_order": "none"}, "notes_on_the_results": {"notes": ["The wavevectors were chosen by the learned potentials PET-OMAD and PET-MAD, which give 6.4 and 8.6 × 10⁻⁶/K for the mean coefficient at 300 K, on structures that the potentials relaxed and DFT didn't. To judge by them, this set may miss the mean coefficient by 0.2 × 10⁻⁶/K, and an axis by 0.9.", "By 1300 K its length along an axis has changed by over 1.7%, beyond which this first-order theory isn't trusted. At face value, and if the crystal stays solid, its mean coefficient is 9.7 × 10⁻⁶/K at 1300 K, which isn't counted as a result.", "No mode at these wavevectors has a negative Grüneisen parameter.", "In DFT the crystal has no imaginary mode at the wavevectors that were calculated for these numbers, near the volume that zero-point motion gives it. The electrons are smeared by 0.25 eV, which can hide an instability that comes from states near the Fermi level. The crystal is stable throughout the zone in the learned potentials PET-OMAD, PET-MAD and PET-OMat, on structures that the potentials relaxed and DFT didn't.", "A separate calculation of its harmonic spectrum, by frozen waves, found no imaginary mode at its own wavevectors.", "The remaining notes are on the crystal's structure and ground state.", "Learned potentials relaxed some other structures of this formula and put them higher, and DFT didn't calculate them, so one may still be lower."]}, "run_times": {"this_property": ["The learned potential PET-OMAD, relaxation, and quasi-harmonic phonons in supercells (12-atom unit cell): 3.9 min on 4 vCPUs (AMD EPYC).", "The learned potential PET-MAD, relaxation, and quasi-harmonic phonons in supercells (12-atom unit cell): 4.8 min on 4 vCPUs (AMD EPYC).", "The learned potential PET-OMat, relaxation, and quasi-harmonic phonons in supercells (12-atom unit cell): 2.1 min on 4 vCPUs (AMD EPYC).", "r²SCAN single point, 19 runs (12 atoms, 360 k-points): 12 to 39 s each on 4 vCPUs, summing to 9.2 min.", "r²SCAN single point (12 atoms, 360 k-points): 3 s on one H100 GPU.", "r²SCAN single point, 8 runs (12 atoms, 360 k-points): 36 to 78 s each on 4 vCPUs (Intel Xeon), summing to 8.8 min.", "r²SCAN single point, 30 runs (48 atoms, 4×4×4 k-mesh): 62 s to 5.5 min each on 16 vCPUs, summing to 79 min.", "Together these used 23 vCPU-hours and 3 s of an H100."]}}